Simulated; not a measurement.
{"formula": "MgGeTeO6", "space_group": "P-31c", "property": "point defect", "of": {"defect": "Al on Ge's site"}, "method": {"name": "r²SCAN supercell at one k-point, searched from several starting structures in PBEsol, relaxed in VASP, given its energies by single points in our DFT code, corrected for its size, and set against HSE06's band edges", "program": "VASP 6.6.1 for the supercells' structures, with our DFT code for their energies, our DFT code for the band edges and the permittivity, and pydefect 0.10.1 for the correction", "known_error": "Twenty-four acceptors' levels were 0.26 eV from measured ones on average, and mostly too deep, and localised holes were up to 0.8 eV too deep; formation energies were 0.5 eV off for Schottky and Frenkel pairs, nearly all in halides, and a like calculation of neutral oxygen vacancies was 0.8 eV off. All those tests but the oxygen vacancies' had VASP's energies for the supercells, and not our DFT code's. The cells weren't relaxed again in our DFT code, which would usually change the energies only slightly. A capture's relaxation and emission peak are more sensitive to that."}, "notes": ["Charges from +3 to −1 were calculated, in a supercell of 72 atoms whose images lie 9.9 Å apart. There, at one mean-value k-point, away from Γ, VASP relaxed 15 defect structures with PBEsol, and then, with r²SCAN, the best at each charge that the defect held. A relaxation stops, often at its first step in the second functional, once it is predicted to gain under 4 meV more in the first or 8 meV in the second, and that gain is counted. One that runs out of steps may have up to 50 meV left. The size correction (after Kumagai and Oba) uses a static permittivity of 7.8 to 10.6 by axis.", "The remaining notes are on the crystal's structure and ground state.", "The gap in r²SCAN is typically 20 to 30% too narrow, by our tests."], "caution": "Some of these results are doubtful; see the notes after them.", "values": {"host_band_gap_eV": 4.73, "stable_charges": [0, -1], "further_charges_may_be_stable": true, "transition_levels": [{"charges": "0/-1", "above_valence_band_eV": 1.66, "below_conduction_band_eV": 3.07, "kind": "hole localised at the defect"}], "formation_energy_with_fermi_level_at_valence_band_top_eV": {"0": 1.78, "-1": 3.44}, "formation_energy_with_fermi_level_in_mid_gap_eV": 1.08, "growth_for_these_energies": {"chemical_potentials_from_elements_at_0_K_eV": {"Al": -7.04, "Ge": -3.44}, "in_equilibrium_with": ["solid GeO₂ from the Materials Project", "solid Al₂TeO₆ (structure by analogy)", "solid Mg₃TeO₆ from the Materials Project", "solid Mg₂Te₃O₈ from the Materials Project"]}, "unpaired_electrons": {"0": 1, "-1": 0}, "capture_of_a_carrier": {"charge_before": 0, "captures": "electron", "zero_phonon_line_eV": 3.07, "relaxation_energy_eV": 1.28, "mean_phonon_energy_meV": 65, "huang_rhys_factor": 19.6, "classical_barrier_to_nonradiative_capture_eV": 0.63, "emission_peak_if_radiative_eV": 1.79, "emission_width_at_300_K_eV": 0.74}}, "structure": {"cell": {"a": 4.969, "c": 9.096}, "sites": [["Mg", "2b", 0, 0, 0], ["Ge", "2c", "1/3", "2/3", 0.25], ["Te", "2d", "2/3", "1/3", 0.25], ["O", "12i", 0.0045, 0.359, 0.1354]], "relaxed_in": "r²SCAN", "starting_structure": "a calculated one from the Alexandria database"}, "ground_state": {"method": "r²SCAN", "program": "our DFT code", "energy_above_hull_meV_per_atom": 0, "magnetic_order": "none"}, "notes_on_the_results": {"notes": ["Aligned by the mean electrostatic potential, HSE06's valence-band top lies 0.92 eV below r²SCAN's, and its conduction-band bottom 0.32 eV above r²SCAN's, whose gap is 3.49 eV with the supercell's settings. These values leave out spin–orbit coupling, which hardly changes the ground state's gap. Unless it is said below, a deep level stays put while those edges move, so its depth changes by that edge's shift.", "The formation energies and levels are from single points in our DFT code with r²SCAN, at the same k-point, on the structures that VASP relaxed: the perfect cell's and the defect's at charges of +2, +1, 0 and −1, and also as the trapped hole distorts it. The elements' energies are our DFT code's too, as the chemical potentials are. The structures, the spins, the orbitals that decide which states count and the relaxation that follows a capture are VASP's. So are r²SCAN's own gap and band edges above, and the energy by which the perfect crystal traps a carrier, which therefore compares only roughly with the energies here. Any other structure's energy is VASP's, plus the two codes' difference at the nearest of those charges.", "At the level (0/−1) the hole is localised on a single O (one with 1 Al, 1 Mg and 1 Te neighbours). Its energy is taken from the orbital that it empties, in the distorted cell with that orbital filled, since r²SCAN would spread it out, and moves with the valence-band top from r²SCAN to HSE06. It isn't known whether the defect can turn positive, since no starting structure put a second hole into the first one's distortion.", "At a charge of −1, it has 6 O at 1.90 Å, where Ge had 6 O at 1.90 Å. At a charge of 0 the defect has the localised hole. 70% of its orbital is on one O, with 16% on another O nearby. The first O's bond to Al, of 1.89 Å, lengthens by 0.07 Å, its bond to Te, of 1.89 Å, lengthens by 0.13 Å, and its bond to Mg, of 2.10 Å, lengthens by 0.13 Å.", "By these energies the crystal can't form from O₂ at 1000 K and 1 bar (−1.10 eV for O), so the growth that needs the least of that gas is taken, whether or not it is the best.", "At a charge of 0 the defect can capture an electron from the conduction-band bottom, which frees 3.07 eV. The atoms then move, by 2.2 amu^½ Å in mass-weighted distance, and give 1.28 eV to phonons, so the emission peaks at 1.79 eV. Of that relaxation, 0.41 eV is the correction for the cell's size, mostly for the ions' polarisation beyond it. The motion and its forces are only those within the cell. By the forces that set off that motion, the phonons' mean energy is 65 meV, and so the Huang–Rhys factor is 20. That makes the band 0.68 eV wide at half its height in the cold, and 0.74 eV at 300 K. The two states' parabolas cross 0.63 eV up, which is the classical barrier to capture without light. Any error in HSE06's gap passes into these energies. Stiff modes rule the phonons' mean energy, so the Huang–Rhys factor is a lower bound. The electron is taken from its band's edge, though by this method it first traps itself in this crystal, by perhaps 0.22 eV, which would lower the zero-phonon line by as much. In our tests in GaN, this method's emission peaks were 0.15 to 0.9 eV too low.", "At a charge of +1, r²SCAN's own state would be stable. It is left out, since this method can't put a further hole's energy on the same footing as the trapped first one's, so the defect may well turn positive.", "These further numbers aren't settled. States at a charge of +2 and +1 aren't counted, since this method can't put a further, loosely held hole on the same footing as the trapped first one. If they are counted, then by r²SCAN's own states, at +3, +2, +1, 0 and −1, without the trapped one, (+2/+1) lies 0.55 eV above the valence-band top, and (+1/0) lies 0.88 eV above the valence-band top.", "By this method a hole also traps itself in the perfect crystal, by 0.76 eV, so no more than the rest of its depth binds it to the defect.", "With the Fermi level less than 1.29 eV below the conduction-band bottom its energy is below zero, so it would form until it had pushed the Fermi level back.", "Only the nearest neighbours are listed, so longer bonds may be left out. HSE06 often makes so wide a gap too narrow, by a few tenths of an eV or, in the widest, by over 2 eV, so levels may lie further from one edge or both than is given, and one just inside the true gap may be missed. The edges' error also passes into the formation energies of charged states, and of those with a shallow or localised carrier."]}, "run_times": {"this_property": ["Our DFT code, r²SCAN single point (18 atoms, 75 k-points): 8 s on 4 vCPUs (Intel Xeon Platinum 8488C).", "Our DFT code, HSE06 single point with band energies (18 atoms, 32 k-points, bands at 3 k-points): 45 s on 16 vCPUs (Intel Xeon Platinum 8488C).", "Our DFT code, r²SCAN single point with band energies (18 atoms, 144 k-points, bands at 4 k-points): 15 s on 4 vCPUs (Intel Xeon 6975P-C).", "Our DFT code, r²SCAN DFPT Γ-point phonons, permittivity and Born charges with their ground state (18 atoms, 75 k-points, further k-points of its own for the field's response): 29 s on 16 vCPUs (AMD EPYC).", "pydefect, finite-size charge corrections, 25 runs: 2 to 4 s each on 4 vCPUs, summing to 52 s.", "Our DFT code, r²SCAN single point, 6 runs (72 atoms, 1 k-point): from 23 s (charged cell) to 87 s (spin-polarised, charged cell) on 4 vCPUs (Intel Xeon), summing to 4.3 min.", "Our DFT code, r²SCAN single point with band energies (18 atoms, 144 k-points, bands at 14 k-points): 26 s on 4 vCPUs (Intel Xeon).", "Its runs, timed or not, include those on the perfect crystal, and any on an element, but not those behind its hull of competing phases."]}}